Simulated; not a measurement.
{"formula": "Sm3Ir4Sn13", "space_group": "Pm-3n", "property": "Bader charges", "method": {"name": "r²SCAN, with Bader's analysis of the density", "program": "our DFT code", "known_error": "In our tests on ten compounds of lanthanides with 4f in the core, our DFT code's charge on the lanthanide was 0.03 to 0.08 e higher than VASP's, and no other element's differed by more."}, "notes": ["Sites are numbered by element in the order of the structure's list, and are given only where an element's atoms differ by 0.05 e or more.", "A Bader charge is not an oxidation state: in a salt it's usually smaller, and in an alloy it also counts how the atoms share the space.", "Our own script averages the atoms' charges, and gives any maximum of the density on a bond between two like atoms of a non-metal or metalloid to those atoms.", "Electrons between the atoms, as in an electride, count as an atom's unless the density has a maximum there.", "The values leave out spin–orbit coupling.", "The remaining notes are on the crystal's structure and ground state.", "Sm is calculated as trivalent, with its 4f electrons held in the core, so their moment and levels are left out. Its PAW file is pslibrary's, regenerated with an added f projector that was set by agreement with VASP.", "The ground state's values with spin–orbit coupling are our DFT code's without it, plus the changes that VASP finds in r²SCAN, since our DFT code can't add it with our PAW files that hold 4f electrons in the core."], "structure": {"cell": {"a": 9.728}, "sites": [["Sm", "6c", 0.25, 0, 0.5], ["Ir", "8e", 0.25, 0.25, 0.25], ["Sn", "2a", 0, 0, 0], ["Sn", "24k", 0, 0.1519, 0.3071]], "relaxed_in": "r²SCAN", "starting_structure": "a calculated one from the Materials Project"}, "values": {"mean_charges_e": {"Sm": 1.56, "Ir": -1.42, "Sn": 0.08}, "charges_of_unlike_sites_e": {"Sn1": -0.23, "Sn2": 0.1}, "mean_basin_volumes_Å3": {"Sm": 19.6, "Ir": 23.7, "Sn": 23.6}}, "ground_state": {"method": "r²SCAN", "program": "our DFT code", "energy_above_hull_meV_per_atom": 0, "magnetic_order_without_4f_moments": "none"}, "run_times": {"this_property": ["Our DFT code, r²SCAN single point with Bader charges (40 atoms, 5×5×5 k-mesh): 42 s on 16 vCPUs (Intel Xeon)."]}}